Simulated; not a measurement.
{"about": "The threshold displacement energy is the least kinetic energy that one atom of a crystal has to be given for a defect to be left behind. It decides which ions and electrons damage the crystal in plasma etching, ion implantation and electron microscopy, and it depends strongly on the direction of the kick.", "case": "C, bonded to 4 Si, in SiC (zinc blende structure), kicked in one direction (random direction 3, along [0.32 −0.48 1], 26° from pointing at a bonded neighbour)", "series": ["Displacing C, bonded to 4 Si, in SiC (zinc blende structure), as the kick's direction (indexed in cubic axes) changes", "Displacing an atom X, bonded to 4 A, in crystals AX of the zinc blende structure, with the kick's direction fixed (random direction 3, along [0.32 −0.48 1], 26° from pointing at a bonded neighbour), as the crystal changes"], "method": "Born–Oppenheimer molecular dynamics in r²SCAN, in VASP (plane waves to 400 eV, the PAW files Si_GW, C_GW_new, the Γ point alone, no spin, and Gaussian smearing of 0.1 eV), in a cell of 184 atoms at the lattice constants of r²SCAN. One atom of the relaxed crystal is given the kick, and our own velocity Verlet integrator moves the atoms on VASP's forces. Friction on the half of the atoms that lie farthest from the kick stands in for the rest of the crystal. A trajectory ends once every atom is back on a site of its own element, though not necessarily its first one, or once the damage has stopped changing. What is left is then relaxed, and counts as damage if an atom is still out of place and the cell lies over 0.5 eV above the perfect one. The kick is raised in strides of 20%, or more while no atom gets far, and the first stride that leaves damage is halved. Where an atom first went over 1.8 bonds and came back, at under two thirds of the threshold, the kicks 9.5% on either side are tried too.", "limits": "The nuclei are classical and start at rest, with no thermal or zero-point motion, which would blur the threshold. The electrons stay in their lowest state without spin, so excited states and doping play no part. The cell as a whole is neutral, though a vacancy and an interstitial in it can take opposite charges. Damage counts as lasting if it's still there at the end, however small the barrier to its healing, so much of it may not survive at room temperature. A stronger kick doesn't always leave more damage, and a narrow window of damage can be missed between the kicks that were tried, or below them.", "tests_of_the_method": "The cell's size, the friction and the rules for ending a trajectory were tested without DFT, on 180 thresholds in eight classical models of Si, diamond, SiC, GaN, CdTe, quartz and MgO, against longer runs in cells of about 4,000 atoms with no friction, and with the damage relaxed in both. Of the thresholds for any damage, 60% were the same and 86% within 20%, but 8% differed by over a factor of 1.5, and those for a vacancy and an interstitial did about as well. In the same models a search in steps of 9.5% found a lower window of damage in a tenth of the cases, a median 30% lower. The PAW files' errors at short range are from two free atoms' energy in r²SCAN, in VASP at 400 eV, less that with all electrons, in PySCF. Of 24 relaxed vacancy–interstitial pairs that were drawn at random (in Al2O3, AlN, GaAs, Ge, MgO, Si3N4, SiC, SiGe, SiO2), and run for 0.5 ps at about 250 K, 24 lasted. ", "lab_check": "In tetrahedral semiconductors this method passed its check against measurements. It sets r²SCAN's least threshold for a vacancy and an interstitial, over 10 to 16 directions, against one study's least threshold for each atom, as measured by irradiation with electrons: Si in Si, 10.4 against 12.9 eV (−19%, Loferski and Rappaport, Phys. Rev. 111, 432 (1958)); Ge in Ge, 9.52 against 14.5 eV (−34%, Loferski and Rappaport, Phys. Rev. 111, 432 (1958)); C in diamond, 31.1 against 35 eV (−11%, Phys. Rev. B 14, 3690 (1976)); C in SiC (3C), 18 against 21 eV (−14%, Limoge, C. R. Physique 9, 370 (2008)); As in GaAs, 10.4 against 10 eV (+4%, Barry et al., IEEE Trans. Nucl. Sci. 37, 1726 (1990)); P in InP, 10.4 against 8 eV (+30%, Massarani and Bourgoin, Phys. Rev. B 34, 2470 (1986)); Ga in GaN, 23.7 against 19 eV (+25%, IEEE Trans. Nucl. Sci. (2002)). The median error is 19%, against a pass mark of 25%. Of the 13 pairs whose measured values differ by a factor of 1.5 or more, 11 are in the right order, against a mark of 80%, and the error in their log ratios is 32% of those ratios' size, against a mark of 50%. Our rule for an empty site was changed after InP's first results had been seen. That is 7 of the 14 atoms that were planned, and the rest were left out for their cost and their little use in chips. Indium in InP wasn't among them, as its two measurements disagree (3 to 4 eV, and 6.7), but our 10.4 eV is at least 55% over both, and with 6.7 the pairs' order would just miss its mark. Our damage may be among any element and has to last only a picosecond or less, whereas a measurement is put down to one element, and sees only defects that last far longer.", "crystal_in_r²SCAN": {"name": "SiC (zinc blende structure)", "axes_in_which_directions_are_indexed_Å": {"a": [4.356, 0.0, 0.0], "b": [0.0, 4.356, 0.0], "c": [0.0, 0.0, 4.356]}, "volume_per_atom_Å³": 10.33, "masses_Da": {"Si": 28.08, "C": 12.01}, "shortest_distance_between_the_supercell's_images_Å": 13.4, "the_struck_atom's_bonds_Å": {"Si": [1.89, 1.89, 1.89, 1.89]}, "the_struck_atom's_Bader_charge": -2.74, "mean_Bader_charges": {"Si": 2.74, "C": -2.74}}, "direction": {"name": "random direction 3, along [0.32 −0.48 1], 26° from pointing at a bonded neighbour", "unit_vector": [0.275, -0.418, 0.866], "atoms_near_its_line": [{"element": "Si", "ahead_Å": 0.19, "aside_Å": 1.88}, {"element": "Si", "ahead_Å": 1.7, "aside_Å": 0.82}, {"element": "C", "ahead_Å": 2.48, "aside_Å": 1.82}, {"element": "C", "ahead_Å": 2.8, "aside_Å": 1.29}, {"element": "Si", "ahead_Å": 4.49, "aside_Å": 1.53}]}, "threshold_displacement_energy_in_r²SCAN": {"for_any_lasting_damage": {"eV": 37.4, "between_eV": [35.7, 39.1]}, "for_a_vacancy_and_an_interstitial": {"eV": 37.4, "between_eV": [35.7, 39.1]}, "about": "Each is the middle of the two kicks that it lies between. The second needs an empty site: one that is left over when as many sites as possible are each given an atom of their own, within 0.8 of their shortest bond, or 0.65 for an atom of another element that has a nearer site. The second is usually sought up to three times the first, or 153 eV. The first also counts switched bonds and swapped atoms, if they cost over 0.5 eV. Either counts damage among any of the crystal's elements, and not only the struck one."}, "kicks_tried_in_r²SCAN": [{"kick_eV": 11.9, "outcome": "no damage: the crystal healed", "farthest_move_of_the_struck_atom_Å": 0.89, "most_kinetic_energy_of_another_atom_eV": 3.3, "fs": 48, "steps": 31, "drift_in_energy_as_percent_of_the_kick": 0.8}, {"kick_eV": 17.2, "outcome": "no damage: the crystal healed", "farthest_move_of_the_struck_atom_Å": 1.4, "most_kinetic_energy_of_another_atom_eV": 4.8, "fs": 141, "steps": 92, "drift_in_energy_as_percent_of_the_kick": 1.2}, {"kick_eV": 20.6, "outcome": "no damage: the crystal healed", "farthest_move_of_the_struck_atom_Å": 1.83, "most_kinetic_energy_of_another_atom_eV": 5.8, "fs": 97, "steps": 61, "drift_in_energy_as_percent_of_the_kick": 0.0}, {"kick_eV": 24.8, "outcome": "no damage: the crystal healed", "farthest_move_of_the_struck_atom_Å": 2.32, "most_kinetic_energy_of_another_atom_eV": 6.8, "fs": 247, "steps": 104, "drift_in_energy_as_percent_of_the_kick": 0.4}, {"kick_eV": 29.7, "outcome": "no damage: the crystal healed", "farthest_move_of_the_struck_atom_Å": 3.23, "most_kinetic_energy_of_another_atom_eV": 7.9, "fs": 208, "steps": 114, "drift_in_energy_as_percent_of_the_kick": 0.2}, {"kick_eV": 35.7, "outcome": "no damage: the crystal healed, after 2 C atoms had changed places", "farthest_move_of_the_struck_atom_Å": 4.11, "most_kinetic_energy_of_another_atom_eV": 9.2, "fs": 334, "steps": 169, "drift_in_energy_as_percent_of_the_kick": 0.0}, {"kick_eV": 39.1, "outcome": "damage (empty sites: 1 C; atoms between sites or sharing one: 1 C and 1 Si)", "farthest_move_of_the_struck_atom_Å": 4.82, "most_kinetic_energy_of_another_atom_eV": 9.8, "stored_energy_eV": 11.66, "fs": 280, "steps": 149, "drift_in_energy_as_percent_of_the_kick": 0.2}, {"kick_eV": 42.8, "outcome": "damage (empty sites: 1 C; atoms between sites or sharing one: 2 C)", "farthest_move_of_the_struck_atom_Å": 5.67, "most_kinetic_energy_of_another_atom_eV": 10.5, "stored_energy_eV": 11.71, "fs": 283, "steps": 157, "drift_in_energy_as_percent_of_the_kick": -0.1}], "course_of_the_weakest_damaging_kick_in_r²SCAN": {"kick_eV": 39.1, "columns": ["fs", "the struck atom's distance from its site, Å", "its kinetic energy, eV", "the cell's potential energy, eV"], "rows": [[2.25, 0.55, 33.49, 5.52], [3.16, 0.75, 27.09, 11.64], [5.16, 1.1, 16.03, 18.5], [7.05, 1.34, 18.08, 11.48], [10.97, 1.86, 16.45, 13.39], [15.82, 2.51, 10.71, 19.41], [24.53, 3.21, 8.08, 22.73], [36.09, 4.01, 4.32, 27.6], [53.63, 4.57, 1.09, 29.2], [81.19, 4.69, 1.04, 21.94], [121.27, 4.49, 1.29, 24.2], [182.28, 4.66, 0.18, 22.7], [270.98, 4.53, 0.27, 20.4]], "highest_potential_energy": {"eV": 29.2, "as_percent_of_the_kick": 75, "fs": 53.6, "the_struck_atom's_distance_from_its_site_Å": 4.57}, "most_kinetic_energy_of_another_atom": {"element": "Si", "eV": 9.82, "fs": 8.4}, "closest_approaches_Å": {"C–C": 1.19, "C–Si": 1.18, "Si–Si": 1.96}, "error_of_the_PAW_files_for_two_free_atoms_that_close_as_percent_of_the_kick": {"C–C": 0.1, "C–Si": 0.2}}, "what_it_leaves_in_r²SCAN": {"kick_eV": 39.1, "the_struck_atom_ends": "sharing a site of Si with an atom of Si, 4.0 Å from its start", "empty_sites": [{"element": "C", "from_the_struck_atom's_site_Å": 0.0}], "atoms_out_of_place": 2, "those_atoms": [{"atom": "the struck C (number 1)", "moved_Å": 4.01, "nearest_site": "Si", "from_that_site_Å": 1.04, "from_the_nearest_empty_site_or_its_periodic_image_Å": 4.01, "shares_that_site_with_number": 160, "neighbours_Å": [["C", 1.55], ["C", 1.69], ["Si", 1.73], ["Si", 1.85]]}, {"atom": "another Si (number 160)", "moved_Å": 0.81, "nearest_site": "Si", "from_that_site_Å": 0.81, "from_the_nearest_empty_site_or_its_periodic_image_Å": 4.97, "shares_that_site_with_number": 1, "neighbours_Å": [["C", 1.73], ["C", 1.83], ["C", 1.84], ["Si", 2.48], ["Si", 2.51], ["Si", 2.51]]}], "atoms_that_took_a_like_atom's_site": 0, "stored_energy_eV": 11.66, "stored_as_percent_of_the_kick": 30}, "energies_by_method": {"about": "Single points in VASP, without spin, on the r²SCAN structures from the kick of 39.1 eV, each less the perfect cell's energy in the same method. They show how far the methods agree on the energies behind the threshold, and aren't thresholds themselves.", "potential_energy_of_its_highest_frame": {"r²SCAN": {"eV": 29.2}, "PBEsol": {"eV": 26.69, "percent_over_r²SCAN": -8.6}, "RPBE": {"eV": 27.4, "percent_over_r²SCAN": -6.2}, "HSE06": {"eV": 29.54, "percent_over_r²SCAN": 1.2}, "with_other_settings": {"r²SCAN on four k-points": {"eV": 28.82, "percent_over_r²SCAN": -1.3}}, "the_methods_agree_on_its_sign": true}, "energy_stored_in_the_relaxed_damage": {"r²SCAN": {"eV": 11.66}, "PBEsol": {"eV": 10.51, "percent_over_r²SCAN": -9.9}, "RPBE": {"eV": 10.95, "percent_over_r²SCAN": -6.1}, "HSE06": {"eV": 11.65, "percent_over_r²SCAN": -0.1}, "with_other_settings": {"r²SCAN on four k-points": {"eV": 11.45, "percent_over_r²SCAN": -1.8}}, "the_methods_agree_on_its_sign": true}, "spin": "In r²SCAN, a start from parallel moments on the atoms around the damage finds no lower state with spin."}, "projectiles_from_r²SCAN's_threshold_for_any_damage": {"about": "The least energy with which each could hand a free atom of this element 37.4 eV, in one head-on collision. These aren't a real ion's thresholds: it loses energy on its way in and pushes on several atoms at once, but in a compound can hand on more by way of another element's atom.", "ions_eV": {"H": 131.0, "He": 49.9, "B": 37.5, "F": 39.4, "Ar": 52.6, "As": 78.5, "Xe": 122.0}, "electron_keV": 175.0}, "structures": {"about": "Lengths are in Å, positions are Cartesian, and atoms are counted from 0.", "primitive_cell": {"symbols": ["Si", "C"], "cell": [[0.0, 2.178, 2.178], [2.178, 0.0, 2.178], [2.178, 2.178, 0.0]], "positions": [[4.3559, 4.3559, 4.3559], [1.089, 1.089, 1.089]]}, "struck_atom_of_the_primitive_cell": 1, "supercell_in_primitive_vectors": [[5, -2, -3], [3, 3, -2], [4, -2, 2]], "struck_atom_of_the_supercell": {"number": 1, "starts_at": [1.089, 1.089, 1.089]}, "supercell_after_the_kick_of_39.1_eV": {"symbols": ["Si", "C", "Si", "C", "Si", "C", "Si", "C", "Si", "C", "Si", "C", "Si", "C", "Si", "C", "Si", "C", "Si", "C", "Si", "C", "Si", "C", "Si", "C", "Si", "C", "Si", "C", "Si", "C", "Si", "C", "Si", "C", "Si", "C", "Si", "C", "Si", "C", "Si", "C", "Si", "C", "Si", "C", "Si", "C", "Si", "C", "Si", "C", "Si", "C", "Si", "C", "Si", "C", "Si", "C", "Si", "C", "Si", "C", "Si", "C", "Si", "C", "Si", "C", "Si", "C", "Si", "C", "Si", "C", "Si", "C", "Si", "C", "Si", "C", "Si", "C", "Si", "C", "Si", "C", "Si", "C", "Si", "C", "Si", "C", "Si", "C", "Si", "C", "Si", "C", "Si", "C", "Si", "C", "Si", "C", "Si", "C", "Si", "C", "Si", "C", "Si", "C", "Si", "C", "Si", "C", "Si", "C", "Si", "C", "Si", "C", "Si", "C", "Si", "C", "Si", "C", "Si", "C", "Si", "C", "Si", "C", "Si", "C", "Si", "C", "Si", "C", "Si", "C", "Si", "C", "Si", "C", "Si", "C", "Si", "C", "Si", "C", "Si", "C", "Si", "C", "Si", "C", "Si", "C", "Si", "C", "Si", "C", "Si", "C", "Si", "C", "Si", "C", "Si", "C", "Si", "C", "Si", "C", "Si", "C", "Si", "C"], "cell": [[-10.8899, 4.3559, 6.5339], [2.178, 2.178, 13.0678], [0.0, 13.0678, 4.3559]], "positions": [[4.36, 4.37, 4.35], [-1.2, 2.44, 4.09], [4.36, 6.54, 6.53], [1.2, 3.35, 3.29], [4.35, 10.87, 6.55], [1.09, 7.62, 3.27], [2.18, 6.54, 8.72], [-0.88, 3.22, 5.4], [4.37, 8.7, 8.72], [1.14, 5.5, 5.47], [4.35, 6.54, 10.9], [1.13, 3.27, 7.64], [0.0, 8.71, 8.72], [-3.27, 5.43, 5.43], [2.21, 10.85, 8.72], [-1.09, 7.62, 5.45], [4.35, 13.05, 8.7], [1.08, 9.8, 5.45], [2.17, 8.71, 10.9], [-1.08, 5.41, 7.58], [4.36, 10.88, 10.89], [1.09, 7.63, 7.63], [4.35, 8.71, 13.07], [1.09, 5.44, 9.8], [-2.18, 8.71, 10.88], [-5.44, 5.44, 7.62], [0.0, 10.89, 10.9], [-3.26, 7.62, 7.62], [2.22, 13.05, 10.91], [-1.09, 9.8, 7.63], [4.36, 15.25, 10.89], [1.14, 11.93, 7.62], [-0.01, 8.71, 13.07], [-3.26, 5.44, 9.79], [2.18, 10.88, 13.08], [-1.09, 7.61, 9.79], [4.37, 13.06, 13.07], [1.09, 9.8, 9.81], [2.17, 8.71, 15.25], [-1.09, 5.45, 11.98], [4.36, 10.88, 15.25], [1.08, 7.62, 11.99], [4.38, 8.74, 17.42], [1.05, 5.47, 14.17], [-4.36, 10.9, 10.88], [-7.63, 7.61, 7.62], [-2.18, 13.09, 10.87], [-5.45, 9.79, 7.62], [0.08, 15.22, 10.91], [-3.28, 11.94, 7.64], [2.2, 17.44, 10.9], [-0.79, 14.06, 7.66], [-4.36, 8.72, 13.06], [-7.64, 5.45, 9.77], [-2.18, 10.9, 13.06], [-5.45, 7.62, 9.79], [0.01, 13.07, 13.07], [-3.27, 9.8, 9.8], [2.2, 15.25, 13.08], [-1.07, 11.98, 9.8], [4.36, 17.44, 13.07], [1.16, 14.13, 9.83], [-2.2, 8.73, 15.25], [-5.47, 5.45, 11.95], [0.0, 10.89, 15.25], [-3.28, 7.63, 11.97], [2.18, 13.06, 15.25], [-1.09, 9.8, 11.98], [4.36, 15.25, 15.24], [1.1, 11.98, 11.98], [0.0, 8.71, 17.43], [-3.34, 5.46, 14.1], [2.18, 10.89, 17.43], [-1.12, 7.64, 14.15], [4.35, 13.05, 17.42], [1.09, 9.8, 14.16], [2.19, 8.72, 19.6], [-1.37, 5.59, 16.22], [4.35, 10.89, 19.61], [1.09, 7.62, 16.35], [-4.35, 13.07, 13.06], [-7.61, 9.82, 9.8], [-2.17, 15.24, 13.06], [-5.47, 11.97, 9.8], [0.01, 17.42, 13.06], [-3.39, 14.12, 9.88], [-4.36, 10.9, 15.24], [-7.61, 7.63, 11.98], [-2.17, 13.07, 15.24], [-5.44, 9.81, 11.98], [0.01, 15.24, 15.25], [-3.26, 11.99, 11.97], [2.18, 17.42, 15.24], [-1.07, 14.16, 11.97], [-2.17, 10.9, 17.42], [-5.46, 7.64, 14.15], [0.01, 13.1, 17.45], [-3.28, 9.81, 14.15], [2.17, 15.21, 17.41], [-1.08, 11.98, 14.15], [4.38, 17.42, 17.4], [1.1, 14.16, 14.16], [0.0, 10.9, 19.6], [-3.33, 7.68, 16.33], [2.17, 13.07, 19.61], [-1.09, 9.8, 16.34], [4.38, 15.2, 19.61], [1.09, 11.99, 16.35], [-4.34, 17.42, 13.05], [-7.63, 14.15, 9.8], [-2.17, 19.58, 13.04], [-5.47, 16.34, 9.81], [-4.35, 15.24, 15.24], [-7.61, 11.99, 11.98], [-2.18, 17.42, 15.25], [-5.47, 14.16, 12.0], [-0.01, 19.6, 15.25], [-3.26, 16.32, 11.96], [-4.35, 13.07, 17.42], [-7.62, 9.81, 14.16], [-2.18, 15.25, 17.41], [-5.44, 11.98, 14.16], [-0.01, 17.42, 17.43], [-3.26, 14.16, 14.15], [2.16, 19.61, 17.45], [-1.08, 16.34, 14.16], [-4.35, 10.89, 19.59], [-7.61, 7.63, 16.35], [-2.17, 13.06, 19.6], [-5.46, 9.82, 16.34], [-0.09, 15.4, 19.76], [-3.26, 11.98, 16.33], [1.95, 17.76, 19.94], [-1.08, 14.16, 16.34], [4.39, 19.63, 19.59], [1.11, 16.35, 16.36], [-2.17, 10.89, 21.77], [-5.45, 7.62, 18.52], [0.0, 13.07, 21.78], [-3.26, 9.8, 18.51], [2.3, 15.17, 21.83], [-1.08, 11.99, 18.51], [4.38, 17.43, 21.79], [1.09, 14.22, 18.58], [-4.36, 19.6, 15.23], [-7.63, 16.33, 11.97], [-4.39, 17.42, 17.39], [-7.61, 14.13, 14.17], [-2.2, 19.6, 17.42], [-5.44, 16.33, 14.14], [-4.38, 15.24, 19.59], [-7.63, 11.98, 16.35], [-2.27, 17.42, 19.54], [-5.44, 14.15, 16.33], [-0.07, 19.62, 19.64], [-3.28, 16.33, 16.32], [-4.36, 13.07, 21.78], [-7.64, 9.79, 18.54], [-2.21, 15.22, 21.76], [-5.45, 11.98, 18.52], [-0.68, 17.18, 21.42], [-3.26, 14.16, 18.51], [2.27, 19.67, 21.8], [-1.11, 16.36, 18.47], [-4.38, 19.62, 19.59], [-7.61, 16.32, 16.33], [-4.37, 17.42, 21.78], [-7.62, 14.15, 18.51], [-2.27, 19.66, 21.77], [-5.45, 16.33, 18.5], [-4.36, 15.25, 23.96], [-7.62, 11.98, 20.69], [-2.21, 17.43, 23.98], [-5.45, 14.15, 20.69], [0.02, 19.53, 23.88], [-3.32, 16.33, 20.68], [-4.38, 21.82, 21.78], [-7.6, 18.51, 18.52], [-4.36, 19.6, 23.96], [-7.62, 16.33, 20.7], [-2.17, 21.77, 23.95], [-5.45, 18.52, 20.69], [-4.34, 21.78, 26.13], [-7.61, 18.52, 22.87]]}}, "run_times": ["r²SCAN relaxation of the crystal's own cell in VASP (2 atoms): 40 s on 16 vCPUs (AMD EPYC).", "r²SCAN relaxation in VASP (184 atoms): 498 s on 32 vCPUs (AMD EPYC).", "a leg of a r²SCAN trajectory in VASP, 17 runs (184 atoms): 647 to 3,691 s each on 32 vCPUs (AMD EPYC, Intel Xeon).", "r²SCAN relaxation after a trajectory, in VASP, 2 runs (184 atoms): 418 to 886 s each on 32 vCPUs (AMD EPYC).", "single points in VASP (r²SCAN, PBEsol, RPBE), 3 runs (184 atoms): 218 to 739 s each on 32 vCPUs (AMD EPYC, Intel Xeon).", "single point in VASP (r²SCAN), 4 runs (184 atoms): 286 to 491 s each on 32 vCPUs (AMD EPYC, Intel Xeon).", "single points in VASP (r²SCAN, HSE06), 3 runs (184 atoms): 922 to 1,159 s each on 32 vCPUs (AMD EPYC, Intel Xeon).", "r²SCAN single point in VASP, with Bader's charges by critic2 (184 atoms): 180 s on 32 vCPUs (AMD EPYC)."]}